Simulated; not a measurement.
{"formula": "MoFe3", "space_group": "Fm-3m", "property": "plasma frequency and Fermi velocity", "method": {"name": "r²SCAN", "program": "The DFT code and BoltzTraP2 26.3.1", "known_error": "In our tests on 28 metals, its plasma frequencies missed the measured ones by 13% in the median and were mostly too high, most of all in the magnets Fe and FeSn, at 1.7 and 2.6 times the measured."}, "notes": ["BoltzTraP2 interpolated the bands from 328 irreducible k-points. The sums over the Fermi surface are at 300 K, without spin–orbit coupling. The plasma frequency is Drude's, unscreened. All electrons are taken to have one mean free path λ, which isn't calculated. Correlations that make electrons heavier are left out.", "These are the figures of the magnetic order that is given, and can change much with that order.", "The remaining notes are on the crystal's structure and ground state.", "r²SCAN puts the magnetic metals Cr, Fe and Co too low in energy beside many of their compounds, so one that has been made can seem unstable, most of all where that element is among its competing phases.", "r²SCAN can give a metal moments that are too large, or that the real one lacks, and can choose the wrong order."], "values": {"plasma_frequency_eV": 4.53, "rms_fermi_velocity_1e5_m_per_s": 4.1, "resistivity_times_mean_free_path_1e-16_ohm_m2": 10.7, "spin_polarisation_of_current_percent": -3}, "structure": {"cell": {"a": 5.861}, "sites": [["Mo", "4a", 0, 0, 0], ["Fe", "4b", 0.5, 0.5, 0.5], ["Fe", "8c", 0.25, 0.25, 0.25]], "relaxed_in": "r²SCAN", "starting_structure": "a calculated one from the Open Quantum Materials Database"}, "ground_state": {"method": "r²SCAN", "program": "dft", "energy_above_hull_meV_per_atom": 118, "magnetic_order": "ferrimagnetic"}, "notes_on_the_results": {"notes": ["The mean plasma frequency is 3.15 eV for the majority spin and 3.26 eV for the minority spin, which add in squares. In these sums the two spins have 0.41 and 0.17 states per eV and atom, with root-mean-square velocities of 3.40 and 5.43 × 10⁵ m/s. With one relaxation time, the current's spin polarisation is 3%, in favour of the minority spin."]}, "run_times": {"this_property": ["r²SCAN single point with band energies, 5 runs (4 atoms, 16×16×16 k-mesh, spin-polarised): from 14 s (bands at 56 k-points) to 20 s (bands at 320 k-points) on 4 vCPUs (AMD EPYC), summing to 81 s.", "BoltzTraP2, band interpolation and Boltzmann transport, 3 runs (4 atoms, 11 bands): from 10 s (145 irreducible k-points) to 18 s (328 irreducible k-points) on 4 vCPUs (AMD EPYC), summing to 40 s.", "Together these used 8.1 vCPU-minutes."]}}